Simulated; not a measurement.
{"property": "XPS core-level shifts at a defect", "host": "rutile GeO₂", "formula": "GeO2", "space_group": "P4_2/mnm", "defect": "Si on a site of Ge next to a vacancy of O", "symbol": "Si_Ge–v_O(+2)", "charge": 2, "series": ["Core-level shifts of Si in rutile GeO₂", "Core-level shifts of the host's atoms around a guest on a site of Ge next to a vacancy of O in rutile GeO₂"], "method": "Every value is calculated by DFT, and not measured, in the plane-wave PAW program VASP 6.6.1. The cell has 144 sites, on a lattice from r²SCAN in our DFT code, with one mean-value k-point, a cutoff of 410 eV, a finer grid for the density than usual and the PAW files Ge_d_GW, O and Si_GW. The start is the lowest state of this charge in an earlier search of many sites, shapes and spins, in r²SCAN and HSE06. Its relaxation is in the meta-GGA r²SCAN, as a closed shell. That state's bonds, charges and core levels are used to choose at most three atoms, within 5.5 Å of the defect. On that structure, r²SCAN, the screened hybrid HSE06 and the GGA PBEsol give each one's binding energy as the difference of two total energies (ΔSCF), without and with a whole core hole. Its electron leaves the cell, the valence electrons relax, and the atoms and the other core electrons are held. The hole has no spin, and there is no spin–orbit coupling. Such an energy holds a constant of the PAW file, so only its shift is given, from a reference in the same supercell. Our own code aligns each cell with the perfect one by its far atoms' core levels, and takes out the potential of a charged defect's images, as Kumagai and Oba's point charges (Phys. Rev. B 89, 195205) in the crystal's calculated static permittivity. Bader charges are from critic2, with the smooth valence density summed in the whole density's basins, so they can differ from all-electron ones. The warm-ups start from neutral atoms' density, which in a charged cell draws a harmless warning from VASP's mixer (BRMIX).", "definitions": "A positive shift is to a higher binding energy. It's that between two peaks of one sample, with one Fermi level, in the limit of few defects. A defect that moves the Fermi level also moves all the peaks together, which isn't counted. A charged defect's own potential is counted, with no screening by free carriers or by a nearby defect of the other sign. The initial-state part is from the Kohn–Sham core level in the ground state, and the screening part is the rest, which is negative where the electrons screen the hole better than at the reference. The final state is the one that an SCF with a closed shell reached, and there are no satellites, widths or intensities. Few atoms lie beside a dilute defect, so a shift doesn't show that its peak could be seen. A small v is a vacancy.", "lab_check": "This method missed its lab check, whose mark was a mean miss of 25%. On 36 shifts of a host's atom with one or two known bonds changed, r²SCAN's mean miss was 0.63 eV, or 56% of the measured shifts' mean size (59% in HSE06 and 52% in PBEsol). Of the 34 that were measured at 0.3 eV or more, it gave 33 the right sign and 1 almost no shift, but it gave the smaller shift of Si–H in silicon the wrong sign. All are lines of O, C, Si, Ge or As, so no metal's line was checked, and none was measured at a lone defect in a bulk crystal. They are of the same bond at a surface, at an interface or in a film, where its strain, screening and charge differ. Our shift was too large in 13 of the 14 where our defect was charged (mostly O–H), and too small in 15 of the 22 where it was neutral. On 6 shifts between two forms of a guest, mostly in heavily doped or implanted samples, r²SCAN's mean miss was 2.55 eV (89%), with every sign right. Most of that miss is from two shifts in SiO₂ between forms of opposite charge, which it made about 2.5 times too large.", "known_error": "In our tests in r²SCAN, a cell about twice as large moved 35 shifts at 16 charged defects by a mean 0.02 eV (1.5% of their mean size) and at most 0.08, and 12 shifts at 6 neutral ones by a mean 0.04 eV (6%) and at most 0.15, at a deep defect in silicon. A cutoff of 600 eV with harder PAW files for the light elements moved 20 shifts by a mean 0.01 eV (0.7%). Like atoms' core levels in the perfect cells differ by up to 0.04 eV, and mostly by under 0.01, so a shift of under 0.1 eV means little. Searching 61 defects again, with three times the random moves, found a lower state at 7 of their 183 stable charges (4%).", "notes": ["In our tests on a few gas molecules, the frozen core of this PAW file for Si made Si 2p shifts about 10% larger than all-electron ΔSCF's in PySCF with bonds to F or Cl, and about 20% with bonds to O."], "lines": [{"line": "Si 2p", "atom": "Si1", "which": "the defect's own Si", "neighbours_in_r²SCAN": "5 O at 1.65 to 1.76 Å", "Bader_charge_in_r²SCAN_e": 3.22, "against": "the line of Si_Ge(0) in the same crystal", "shift_eV": {"r²SCAN": 0.57, "HSE06": 0.6, "PBEsol": 0.56}, "agreement_between_methods": "The three methods agree on the sign. They span 0.04 eV, or 7% of their mean size.", "parts_in_r²SCAN_eV": {"initial_state": 0.47, "screening": 0.1}, "alignment_and_images_included_in_r²SCAN_eV": 0.5, "reference_sites_in_r²SCAN": [{"neighbours": "6 O at 1.79 to 1.85 Å", "Bader_charge_e": 3.25}]}, {"line": "O 1s", "atom": "O2", "which": "the O whose bonds the defect changes most, or one of several such, which is on or near a site of its own, 1.7 Å from the nearest part of the defect", "neighbours_in_r²SCAN": "1 Si at 1.65 Å and 2 Ge at 1.89 Å", "Bader_charge_in_r²SCAN_e": -1.45, "against": "the line of O in the perfect crystal", "shift_eV": {"r²SCAN": 1.41, "HSE06": 1.4, "PBEsol": 1.35}, "agreement_between_methods": "The three methods agree on the sign. They span 0.06 eV, or 4% of their mean size.", "parts_in_r²SCAN_eV": {"initial_state": 1.01, "screening": 0.4}, "alignment_and_images_included_in_r²SCAN_eV": 0.5, "reference_sites_in_r²SCAN": [{"neighbours": "3 Ge at 1.88 to 1.91 Å", "Bader_charge_e": -1.29}]}, {"line": "Ge 2p", "atom": "Ge8", "which": "the Ge whose bonds the defect changes most, or one of several such, which is on or near a site of its own, 2.1 Å from the nearest part of the defect", "neighbours_in_r²SCAN": "5 O at 1.77 to 1.87 Å", "Bader_charge_in_r²SCAN_e": 2.51, "against": "the line of Ge in the perfect crystal", "shift_eV": {"r²SCAN": 1.0, "HSE06": 1.05, "PBEsol": 0.98}, "agreement_between_methods": "The three methods agree on the sign. They span 0.07 eV, or 7% of their mean size.", "parts_in_r²SCAN_eV": {"initial_state": 1.08, "screening": -0.08}, "alignment_and_images_included_in_r²SCAN_eV": 0.49, "reference_sites_in_r²SCAN": [{"neighbours": "6 O at 1.88 to 1.91 Å", "Bader_charge_e": 2.58}]}], "structure_in_r²SCAN": {"shape": "One Si lies on a 6-fold site of Ge, with 5 O at 1.65 to 1.76 Å. A 3-fold site of O is empty, 2.20 Å from the Si.", "largest_force_eV_per_Å": 0.03, "triplet_above_the_closed_shell_at_this_structure_and_k_point_eV": 2.97, "nearest_and_most_shifted_atoms": {"columns": "atom, x, y and z (Å from the defect's middle), Bader charge (e), and initial-state shift (eV; Ge 2p, O 1s and Si 2p) from its own site in the perfect crystal, or for one of the defect's own atoms from its reference", "rows": ["Si1 0.778 0.778 0.000 +3.22 +0.47", "O2 1.948 1.948 0.000 -1.45 +1.01", "O3 -0.270 1.349 -1.295 -1.41 +0.79", "O4 -0.270 1.349 1.295 -1.41 +0.79", "O5 1.349 -0.271 1.295 -1.41 +0.79", "O6 1.349 -0.270 -1.295 -1.41 +0.79", "Ge7 -1.739 -1.739 1.585 +2.51 +1.07", "Ge8 -1.739 -1.739 -1.585 +2.51 +1.08", "O9 -2.362 -2.362 0.000 -1.25 +1.30", "O10 -0.294 -2.920 1.424 -1.28 +0.81", "O11 -2.920 -0.294 1.424 -1.28 +0.81", "O12 -2.920 -0.294 -1.424 -1.28 +0.81", "O13 -0.294 -2.920 -1.424 -1.28 +0.81", "Ge14 0.561 0.561 2.826 +2.57 +0.70", "Ge15 0.561 0.561 -2.826 +2.57 +0.70", "O16 -0.794 -0.794 2.867 -1.27 +0.81", "O17 -0.794 -0.794 -2.867 -1.27 +0.81", "O18 -2.527 -2.527 2.965 -1.29 +0.87", "O19 -2.527 -2.527 -2.965 -1.29 +0.87"]}, "references": {"Si_Ge(0)": "One Si lies on a 6-fold site of Ge, with 6 O at 1.79 to 1.85 Å."}, "primitive_cell_Å": ["0.0000 0.0000 2.8701", "4.4116 0.0000 0.0000", "0.0000 4.4116 0.0000"], "supercell_matrix": [[3, 0, 2], [-3, 2, 0], [-3, 0, 2]], "nearest_image_Å": 12.3}, "run_times": ["r²SCAN relaxation in VASP, with core levels and a triplet's single point, 2 runs (143 to 144 atoms): 933 to 936 s each on 16 vCPUs (AMD EPYC, Intel Xeon).", "r²SCAN relaxation of the perfect cell in VASP, with core levels (144 atoms): 446 s on 16 vCPUs (AMD EPYC).", "r²SCAN single point in VASP, and its Bader charges in critic2, 3 runs (143 to 144 atoms): 403 to 576 s each on 16 vCPUs (AMD EPYC, Intel Xeon).", "r²SCAN single points without a core hole and with each, in VASP, from a semilocal warm-up, 4 runs (143 to 144 atoms): 334 to 1,189 s each on 16 vCPUs (AMD EPYC, Intel Xeon).", "HSE06 single point without a core hole, in VASP, from a semilocal warm-up, 3 runs (143 to 144 atoms): 1,291 to 1,491 s each on 16 vCPUs (AMD EPYC).", "HSE06 single point with a core hole, in VASP, from a semilocal warm-up, 6 runs (143 to 144 atoms): 765 to 1,278 s each on 16 vCPUs (AMD EPYC, Intel Xeon).", "PBEsol single points without a core hole and with each, in VASP, from a semilocal warm-up, 4 runs (143 to 144 atoms): 226 to 586 s each on 16 vCPUs (AMD EPYC).", "PBEsol single point without a core hole, in VASP, from a semilocal warm-up (144 atoms): 263 s on 16 vCPUs (AMD EPYC)."]}